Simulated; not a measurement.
{"subject": "Segregation of Ge to the coincidence interface of Mo(110) with Ti-terminated TiN(111)", "series": ["Guests at the coincidence interface of Mo(110) with Ti-terminated TiN(111), in which the guest changes", "Ge at the interfaces of Mo (bcc), in which the other material or the faces that meet changes"], "method": "Plane-wave PAW r²SCAN, at a cutoff of 510 eV, with no spin–orbit coupling, zero-point energy or entropy. The periodic cell has 175 sites and one guest for every 0.98 nm² of the interface, 7.7 Å from its images. Its size is fixed, and its second interface, whose atoms are held, is 13.5 Å away across the Mo. The learned potential PET-MAD proposed forms at the interface from 43 starts. r²SCAN relaxed 8 of those forms, mostly the likeliest to be lowest. The perfect crystal, in a cell of 128 sites, was searched likewise. The starts had the guest both on sites and in holes, and an atom that it replaces goes to the perfect crystal. A guest beside a vacancy wasn't tried, and a large one may lie lower there. Nor was it tried on the sites of the TiN or inside that, where it may lie lower. Relaxations ran to 0.015 eV/Å, looser than the program's default, on 4 k-points with a Gaussian smearing of 0.25 eV. Each energy is a single point on 24 k-points, at a smearing of 0.15 eV, with a search for lower electronic states, extrapolated to no smearing. In those the program solves a few k-points and interpolates to the rest, which isn't its default, and the search's trials take a coarser mesh. The other cells' meshes are about as dense. The other methods are such single points on r²SCAN's lowest structures, scaled to their own volume of Mo: PBEsol (480 eV, lengths × 0.9932) and RPBE (480 eV, lengths × 1.008). Neighbours are an element's atoms up to 1.25 times as far as its nearest. A segregation energy is a form's energy less that of the guest's lowest form in the perfect crystal, so a negative one means that the interface binds it. Whether the guest would dissolve or precipitate isn't tested.", "known_errors": "In our tests on 6 cases at interfaces, twice the area moved the lowest segregation energy by 0.04 eV on average (8% of the mean size, and at most 0.11 eV), and the change in the work of separation by 0.07 eV on average (8% of the mean size, and at most 0.18 eV). Harder searches on other potentials found a form over 0.05 eV lower, in the bulk or at the interface, in none of 20 random cases, and on the faces in 4 of 20. None of those tests had a compound wire or SiO2. ", "lab_check": "Too few measurements could be compared to pass or fail our segregation energies at interfaces. Against the only one, a loosely measured enthalpy at Al's interface with Al₂O₃, r²SCAN bound the guest too weakly, by 57% of the measured size.", "clean_interface": {"method": "r²SCAN", "surface_cells_of_wire_and_partner": [14, 13], "angle_between_their_shortest_lattice_vectors_deg": 0.8, "wire_strain_percent": 0, "partner_principal_strains_percent": [0.2, -2.7], "wire_thickness_A": 13.5, "partner_thickness_A": 9.7, "wire_atoms_in_a_full_layer": 14, "wire_atoms_added_at_the_interface": 0, "wires_outer_layers": [{"atoms": 14, "spacing_from_the_partners_first_layer_A": 2.35}], "pairs_across_the_interface": {"Mo-N": {"shortest_A": 3.59}, "Mo-Ti": {"shortest_A": 2.71, "within_3.77_A": {"pairs_per_nm2": 51.9, "mean_A": 3.07}}}, "work_of_separation_J_m2": 5.09, "work_of_parting_one_layer_within_the_wire_J_m2": 6.05, "found_by": "learned potentials' searches over translations and the number of the wire's atoms, with the lowest forms relaxed in r²SCAN. The orientation and termination were chosen, and the interface was kept sharp."}, "in_the_perfect_crystal": [{"form": "in place of Mo", "r²SCAN": {"site_without_the_guest": {"neighbours": "14 Mo at a mean 2.91 Å", "Voronoi_volume_A3": 15.6}, "guest_to_neighbours_A": {"Mo": [2.75, 2.75, 2.75, 2.75, 2.76, 2.76, 2.76, 2.76, 3.12, 3.12, 3.12, 3.12, 3.12, 3.12]}, "guest_Voronoi_volume_A3": 15.9, "largest_move_of_the_host_A": 0.03, "guest_Bader_charge_e": -0.57, "guest_Hirshfeld_moment_muB": 0.0}, "PBEsol": {"guest_Hirshfeld_moment_muB": 0.0}, "RPBE": {"guest_Hirshfeld_moment_muB": 0.0}}], "at_the_interface": [{"form": "in place of Mo, 1.2 Å from the plane", "such_places_per_nm2": 1.02, "r²SCAN": {"site_without_the_guest": {"neighbours": "10 Mo at a mean 2.89 Å and 3 Ti at a mean 2.92 Å", "Voronoi_volume_A3": 16.2}, "guest_to_neighbours_A": {"Ti": [2.7, 2.91, 2.93], "Mo": [2.71, 2.73, 2.75, 2.77, 2.81, 2.85, 3.03, 3.16, 3.16, 3.18]}, "guest_Voronoi_volume_A3": 16.3, "largest_move_of_the_host_A": 0.06, "guest_Bader_charge_e": -0.9, "guest_Hirshfeld_moment_muB": 0.0, "segregation_energy_eV": -0.63}, "PBEsol": {"guest_Hirshfeld_moment_muB": 0.0}, "RPBE": {"guest_Hirshfeld_moment_muB": 0.0}}, {"form": "in place of Mo, 1.2 Å from the plane", "such_places_per_nm2": 1.02, "r²SCAN": {"site_without_the_guest": {"neighbours": "10 Mo at a mean 2.89 Å, 3 Ti at a mean 2.97 Å and 3 N at a mean 4.15 Å", "Voronoi_volume_A3": 16.2}, "guest_to_neighbours_A": {"Ti": [2.7, 3.0, 3.06], "Mo": [2.7, 2.7, 2.7, 2.72, 2.8, 2.82, 3.09, 3.1, 3.12, 3.28], "N": [3.53, 4.35]}, "guest_Voronoi_volume_A3": 16.3, "largest_move_of_the_host_A": 0.07, "guest_Bader_charge_e": -0.85, "guest_Hirshfeld_moment_muB": 0.0, "segregation_energy_eV": -0.63}}, {"form": "in place of Mo, 1.2 Å from the plane", "such_places_per_nm2": 1.02, "r²SCAN": {"site_without_the_guest": {"neighbours": "10 Mo at a mean 2.89 Å, 3 Ti at a mean 2.96 Å and 3 N at a mean 4.14 Å", "Voronoi_volume_A3": 16.1}, "guest_to_neighbours_A": {"Mo": [2.7, 2.71, 2.71, 2.73, 2.8, 2.82, 3.07, 3.09, 3.13, 3.26], "Ti": [2.7, 2.99, 3.07], "N": [3.52]}, "guest_Voronoi_volume_A3": 16.2, "largest_move_of_the_host_A": 0.07, "guest_Bader_charge_e": -0.85, "guest_Hirshfeld_moment_muB": 0.0, "segregation_energy_eV": -0.63}}, {"form": "in place of Mo, 1.2 Å from the plane", "such_places_per_nm2": 1.02, "r²SCAN": {"site_without_the_guest": {"neighbours": "10 Mo at a mean 2.89 Å and 3 Ti at a mean 2.92 Å", "Voronoi_volume_A3": 16.1}, "guest_to_neighbours_A": {"Ti": [2.7, 2.87, 2.99], "Mo": [2.71, 2.73, 2.77, 2.77, 2.81, 2.83, 3.01, 3.14, 3.14, 3.17]}, "guest_Voronoi_volume_A3": 16.2, "largest_move_of_the_host_A": 0.06, "guest_Bader_charge_e": -0.9, "guest_Hirshfeld_moment_muB": 0.0, "segregation_energy_eV": -0.62}}, {"form": "in place of Mo, 1.2 Å from the plane", "such_places_per_nm2": 1.02, "r²SCAN": {"site_without_the_guest": {"neighbours": "10 Mo at a mean 2.90 Å and 3 Ti at a mean 2.94 Å", "Voronoi_volume_A3": 16.3}, "guest_to_neighbours_A": {"Ti": [2.71, 2.85, 3.01], "Mo": [2.72, 2.72, 2.74, 2.77, 2.81, 2.86, 3.04, 3.15, 3.18, 3.21], "N": [3.71, 3.9, 3.98]}, "guest_Voronoi_volume_A3": 16.4, "largest_move_of_the_host_A": 0.11, "guest_Bader_charge_e": -0.89, "guest_Hirshfeld_moment_muB": 0.0, "segregation_energy_eV": -0.6}}, {"form": "in place of Mo, 1.2 Å from the plane", "such_places_per_nm2": 1.02, "r²SCAN": {"site_without_the_guest": {"neighbours": "10 Mo at a mean 2.90 Å, 3 Ti at a mean 2.98 Å and 3 N at a mean 4.08 Å", "Voronoi_volume_A3": 16.4}, "guest_to_neighbours_A": {"Mo": [2.7, 2.71, 2.72, 2.72, 2.8, 2.82, 3.11, 3.11, 3.12, 3.27], "Ti": [2.71, 2.94, 3.16], "N": [3.53, 4.28]}, "guest_Voronoi_volume_A3": 16.4, "largest_move_of_the_host_A": 0.13, "guest_Bader_charge_e": -0.85, "guest_Hirshfeld_moment_muB": 0.0, "segregation_energy_eV": -0.57}}, {"form": "in place of Mo, 1.2 Å from the plane (the roomiest site)", "such_places_per_nm2": 1.02, "r²SCAN": {"site_without_the_guest": {"neighbours": "10 Mo at a mean 2.91 Å, 3 Ti at a mean 2.97 Å and 3 N at a mean 3.97 Å", "Voronoi_volume_A3": 16.5}, "guest_to_neighbours_A": {"Mo": [2.73, 2.73, 2.73, 2.78, 2.8, 2.87, 3.07, 3.13, 3.19, 3.23], "Ti": [2.74, 2.79, 3.14], "N": [3.65, 4.0, 4.0]}, "guest_Voronoi_volume_A3": 16.5, "largest_move_of_the_host_A": 0.15, "guest_Bader_charge_e": -0.88, "guest_Hirshfeld_moment_muB": 0.0, "segregation_energy_eV": -0.51}}, {"form": "in place of Mo, 3.4 Å from the plane (the tightest site)", "such_places_per_nm2": 1.02, "r²SCAN": {"site_without_the_guest": {"neighbours": "14 Mo at a mean 2.90 Å", "Voronoi_volume_A3": 15.5}, "guest_to_neighbours_A": {"Mo": [2.7, 2.74, 2.74, 2.75, 2.76, 2.77, 2.77, 2.78, 3.05, 3.1, 3.1, 3.12, 3.13, 3.15]}, "guest_Voronoi_volume_A3": 15.8, "largest_move_of_the_host_A": 0.07, "guest_Bader_charge_e": -0.57, "guest_Hirshfeld_moment_muB": 0.0, "segregation_energy_eV": 0.1}}], "lowest_form": {"segregation_energy_eV": {"r²SCAN": -0.63, "PBEsol": -0.58, "RPBE": -0.58}, "agreement": "The methods agree on the sign. In r²SCAN, PBEsol and RPBE the interface binds the guest. They span 0.05 eV, or 8% of the largest."}, "cohesion": {"method": "The cell is parted between its two materials by 13 Å of vacuum, with a dipole correction, and relaxed. The change in the work of separation is the guest's energy on the faces less that in its lowest form at the interface (Rice and Wang's measure), so a positive one strengthens it and a negative one embrittles it. This is ideal brittle parting, with no plasticity, and it matters only as far as the guest gathers there. r²SCAN relaxed 3 of the potential's forms on the faces. The two materials stay joined at the cell's second interface.", "lab_check": "This sort missed its lab check, of the sign of a guest's effect on adhesion. With the guest in the lowest form that counted on either face, r²SCAN (in some cases r²SCAN+rVV10) had the right sign in 12 of 13 cases where it lowers a measured adhesion, and in 6 of 11 where it raises one (3 of 11 before we found values on oxides' faces unsound, and stopped counting them). With the guest kept on the wire's face those were 9 of 13 and 9 of 11. Most of the measurements are loose, and a bare face can be far more reactive than a real one.", "doubts": ["Some of these results are doubtful; see the notes after them."], "with_the_guest_on_the_face_of_the_wire": {"form": "in place of Mo, 0.2 Å beyond the outermost plane of the face of Mo", "r²SCAN": {"site_without_the_guest": {"neighbours": "10 Mo at a mean 2.87 Å"}, "guest_to_neighbours_A": {"Mo": [2.74, 2.74, 2.77, 2.77, 2.84, 2.84, 3.1, 3.1, 3.19, 3.2]}, "largest_move_of_the_host_A": 0.06, "guest_Bader_charge_e": -0.6, "guest_Hirshfeld_moment_muB": 0.0, "change_in_work_function_eV": -0.03, "segregation_energy_eV": -1.65}, "PBEsol": {"guest_Hirshfeld_moment_muB": 0.0}, "RPBE": {"guest_Hirshfeld_moment_muB": 0.0}, "change_in_work_of_separation_eV_per_guest": {"r²SCAN": -1.02, "PBEsol": -0.96, "RPBE": -0.98}, "at_this_coverage": {"r²SCAN": {"J_m2": -0.17, "percent_of_the_clean_work": -3.3}}, "agreement": "The methods agree on the sign. In r²SCAN, PBEsol and RPBE it lowers the work of separation of the interface. They span 0.06 eV, or 6% of the largest."}, "with_the_guest_on_the_face_of_the_other_material": {"form": "added, 1.9 Å beyond the outermost plane of the face of TiN", "r²SCAN": {"guest_to_neighbours_A": {"Ti": [2.57, 2.58, 2.59], "N": [3.51, 3.55, 3.56]}, "largest_move_of_the_host_A": 0.03, "guest_Bader_charge_e": -1.09, "guest_Hirshfeld_moment_muB": 0.13, "change_in_work_function_eV": 0.18, "segregation_energy_eV": -0.89}, "PBEsol": {"guest_Hirshfeld_moment_muB": 0.02}, "RPBE": {"guest_Hirshfeld_moment_muB": 0.05}, "change_in_work_of_separation_eV_per_guest": {"r²SCAN": -0.25, "PBEsol": -0.22, "RPBE": -0.43}, "at_this_coverage": {"r²SCAN": {"J_m2": -0.04, "percent_of_the_clean_work": -0.8}}, "agreement": "The methods agree on the sign. In r²SCAN, PBEsol and RPBE it lowers the work of this parting, which isn't the easiest. They span 0.21 eV, or 49% of the largest."}, "notes_on_the_results": {"doubts": ["In r²SCAN, PBEsol and RPBE, on the faces, the cell without the guest is magnetic, and the guest can change its moments."]}}, "structure": {"about": "The lowest form at the interface, relaxed in r²SCAN, in Å, from the guest outwards. The interface is normal to z.", "cell": [[7.276, 2.573, 0.0], [-1.819, 12.863, 0.0], [1.408, 1.398, 23.122]], "atoms": "Ge 0.00 0.00 0.00; Ti -0.08 1.46 2.28; Mo 1.01 -2.52 -0.07; Mo -0.85 -1.21 -2.29; Mo -2.75 0.06 -0.07; Mo 2.77 0.06 -0.07; Mo -0.90 2.66 -0.06; Mo 0.98 1.38 -2.29; Ti 1.49 -1.11 2.24; Ti -1.45 -1.12 2.29; Mo -1.75 -2.47 -0.05; Mo -1.72 1.36 -2.27; Mo 1.88 -1.19 -2.25; Mo 1.81 2.61 -0.06; N 1.40 0.61 3.44; N -1.55 0.61 3.45; Ti 2.90 1.46 2.29; N 0.00 -1.97 3.46; Ti -3.05 1.45 2.31; Ti 0.03 -3.70 2.26; Mo -3.57 -1.19 -2.27; Mo 0.09 -3.77 -2.27; Mo -3.59 2.66 -0.08; Mo 3.76 -2.46 -0.05; Mo 0.08 0.09 -4.51; Mo 0.09 3.96 -2.32; Ti -0.08 -0.25 4.66; N -0.20 3.16 3.46; Ti 1.24 4.00 2.30; Ti -1.74 4.00 2.29; N 2.91 -1.97 3.46; N -2.93 -1.97 3.46; Mo -0.77 -5.03 -0.05; Mo -2.64 -3.77 -2.26; Ti -2.87 -3.69 2.27; Mo -2.64 0.09 -4.51; Mo 2.83 -3.77 -2.27; Ti 2.92 -3.70 2.27; Mo 1.00 -2.48 -4.50; Mo -2.63 3.96 -2.31; Mo 2.82 0.10 -4.50; Mo -0.82 2.67 -4.52; Mo 1.02 5.26 -0.10; Mo 2.81 3.95 -2.32; Ti 1.31 2.32 4.67; Mo 1.99 -5.02 -0.06; Mo -1.73 -2.48 -4.50; N 2.76 3.17 3.46; Ti -1.64 2.31 4.67; Ti 2.86 -0.25 4.66; Mo -1.67 5.28 -0.10; Ti -3.02 -0.25 4.67; Mo 1.91 2.66 -4.51; Ti 1.44 -2.83 4.66; Ti -1.49 -2.83 4.67; N -3.16 3.16 3.47; N -1.44 -4.55 3.46; N 1.48 -4.56 3.47; N -0.15 1.44 5.93; N 1.42 -1.12 5.92; N -1.52 -1.13 5.92; Mo -3.54 2.66 -4.51; Mo 3.72 -2.47 -4.48; N 2.80 1.44 5.92; Ti -0.27 4.87 4.67; N 1.16 5.72 3.47; Mo 1.01 -6.33 -2.29; Mo -0.82 -5.05 -4.50; Ti -1.45 -6.28 2.27; N -3.10 1.44 5.94; Mo -0.82 -1.19 -6.73; N -1.77 5.72 3.47; Mo -1.72 -6.33 -2.28; Mo 1.00 1.38 -6.74; Ti -0.36 6.58 2.27; N 0.01 -3.70 5.92; Mo 1.00 5.24 -4.52; Ti 4.37 -2.84 4.67; Mo 1.91 -5.05 -4.51; Mo 1.91 -1.19 -6.73; Mo -1.73 1.38 -6.75; Mo -1.73 5.24 -4.52; Ti 0.02 -5.41 4.66; Mo 1.92 6.53 -2.30; N 4.40 -4.56 3.47; Ti 2.68 4.87 4.68; N 1.23 4.01 5.94; Ti 1.34 0.58 7.18; N -1.72 4.01 5.94; Ti -1.61 0.57 7.18; Ti 2.58 6.57 2.28; N 4.35 -1.13 5.92; Ti -0.03 -1.99 7.19; Ti -3.21 4.87 4.67; N 2.94 -3.70 5.92; Mo -3.55 -1.19 -6.73; Mo 0.09 -3.76 -6.73; Ti 2.95 -5.42 4.66; Mo 0.10 3.95 -6.75; Ti -0.22 3.14 7.19; Ti 2.91 -1.98 7.19; Mo -2.56 -7.59 -0.08; Ti -2.98 -1.99 7.18; Mo -2.64 -3.77 -6.73; Mo -4.45 1.38 -6.76; Mo 2.81 -3.77 -6.74; Mo -2.63 3.95 -6.76; Ti 2.72 3.14 7.19; N -0.10 -0.28 8.39; Ti -3.15 3.14 7.19; Ti -1.43 -4.56 7.19; Ti 1.51 -4.56 7.19; N -1.41 -6.27 5.93; N 1.25 2.28 8.41; N 2.86 -0.27 8.39; N -0.31 6.59 5.93; N -1.70 2.28 8.41; N -3.07 -0.29 8.40; Mo 0.11 0.10 -8.95; N 1.48 -2.84 8.39; N -1.46 -2.84 8.39; Mo -2.64 -7.62 -4.52; N 2.62 6.59 5.94; Ti 1.19 5.72 7.19; Mo 1.00 -6.34 -6.75; Mo 0.99 -2.48 -8.94; Mo -2.62 0.09 -8.97; Ti -1.74 5.72 7.19; Mo 2.83 0.10 -8.94; Mo -0.81 2.67 -8.99; Mo -1.74 -6.34 -6.74; Mo -1.73 -2.48 -8.93; Mo 1.93 2.67 -8.97; Mo 1.91 6.53 -6.76; Ti 4.43 -4.56 7.19; Ti -0.24 1.44 9.57; N -0.29 4.86 8.40; Ti 1.43 -1.11 9.56; Ti -1.56 -1.11 9.56; N 4.41 -2.84 8.39; N 0.05 -5.41 8.39; Mo -3.54 2.67 -8.99; Ti 2.74 1.45 9.56; N 2.64 4.85 8.40; Ti -3.20 1.44 9.58; N -3.21 4.86 8.39; Ti 0.06 -3.69 9.58; Mo -0.83 -5.06 -8.97; Ti 1.14 4.01 9.59; Mo 1.00 5.25 -9.00; Mo 1.90 -5.05 -8.97; Ti -1.78 4.01 9.59; Mo -1.73 5.24 -8.99; Ti 4.39 -1.11 9.57; Ti 2.98 -3.69 9.59; Mo -3.56 -5.05 -8.95; N 1.15 7.44 8.39; Mo -0.77 -1.18 -11.19; Mo 1.07 1.42 -11.18; Mo -1.66 1.43 -11.18; Mo 1.94 -1.19 -11.18; Ti -1.39 -6.27 9.59; Ti -0.31 6.59 9.59; Mo -3.49 -1.16 -11.19; Mo 0.04 -3.80 -11.16; Mo 0.13 3.98 -11.20; Ti 2.59 6.58 9.59; Mo -2.65 -3.79 -11.16; Mo -2.65 -7.62 -8.99; Mo -4.39 1.42 -11.19; Mo 2.74 -3.80 -11.17; Mo -2.63 3.96 -11.21; Mo 0.94 -6.35 -11.21; Mo -1.81 -6.36 -11.19; Mo 1.88 6.52 -11.21"}, "run_times": ["relaxations with the learned potential PET-MAD, which propose the guest's sites, 3 runs (128 to 175 atoms): 70 to 232 s each on 16 vCPUs (AMD EPYC, Intel Xeon).", "r²SCAN relaxation, 14 runs (128 to 175 atoms): 151 to 1,113 s each on 8 vCPUs (AMD EPYC, Intel Xeon).", "r²SCAN single point, with a search for lower electronic states, in the DFT code, 3 runs (128 to 175 atoms): 35 to 68 s each on one H200.", "r²SCAN single point, with a search for lower electronic states, in the DFT code, 9 runs (128 to 175 atoms): 462 to 4,650 s each on 16 vCPUs (AMD EPYC, AMD EPYC 9755, Intel Xeon).", "PBEsol stresses of the perfect crystal, for its lattice, in the DFT code (1 atoms): 5 s on 16 vCPUs (AMD EPYC).", "PBEsol single point, with a search for lower electronic states, in the DFT code, 2 runs (128 atoms): 269 to 1,270 s each on 16 vCPUs (AMD EPYC, Intel Xeon).", "RPBE stresses of the perfect crystal, for its lattice, in the DFT code (1 atoms): 4 s on 16 vCPUs (AMD EPYC).", "RPBE single point, with a search for lower electronic states, in the DFT code, 2 runs (128 atoms): 164 to 348 s each on 16 vCPUs (AMD EPYC, Intel Xeon).", "PBEsol single point, with a search for lower electronic states, in the DFT code, 5 runs (175 to 176 atoms): 31 to 74 s each on one H100.", "RPBE single point, with a search for lower electronic states, in the DFT code, 4 runs (175 to 176 atoms): 31 to 91 s each on one H100.", "r²SCAN relaxation (175 atoms): 43 s on one H200.", "r²SCAN relaxation, 4 runs (175 to 176 atoms): 38 to 45 s each on one H100.", "r²SCAN single point, with a search for lower electronic states, in the DFT code, 2 runs (175 to 176 atoms): 74 to 114 s each on one H100.", "RPBE single point, with a search for lower electronic states, in the DFT code (175 atoms): 37 s on one H200."]}